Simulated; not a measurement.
{"formula": "K2PrZr(PO4)3", "space_group": "P2_13", "property": "elastic stiffness", "method": {"name": "r²SCAN, from the stresses under small strains with the atoms relaxed, at 0 K", "program": "our DFT code", "known_error": "In our tests of r²SCAN on semiconductors and insulators without moments, the bulk modulus was typically 6% from the measured one (167 crystals), and the shear modulus 4%, mostly too high (57)."}, "notes": ["The remaining notes are on the crystal's structure and ground state.", "Pr is calculated as trivalent, with its 4f electrons held in the core, so their moment and levels are left out. Its PAW file is pslibrary's, regenerated with an added f projector that was set by agreement with VASP.", "Pr's filled 4f level can really lie above the anions' bands, and narrow the gap greatly.", "The gap in r²SCAN is usually too narrow, unless a real 4f level lies inside it."], "caution": "Some of these results are doubtful; see the notes after them.", "structure": {"cell": {"a": 10.525}, "sites": [["K", "4a", 0.0742, 0.0742, 0.0742], ["K", "4a", 0.3054, 0.3054, 0.3054], ["Pr", "4a", 0.5748, 0.5748, 0.5748], ["Zr", "4a", 0.8541, 0.8541, 0.8541], ["P", "12b", 0.045, 0.7514, 0.1175], ["O", "12b", 0.0078, 0.4806, 0.7062], ["O", "12b", 0.0132, 0.1258, 0.3399], ["O", "12b", 0.0257, 0.855, 0.2167], ["O", "12b", 0.0864, 0.1883, 0.7368]], "relaxed_in": "r²SCAN", "starting_structure": "a calculated one from the Materials Project"}, "values": {"bulk_modulus_GPa": null, "shear_modulus_GPa": null, "young_modulus_GPa": null, "poisson_ratio": null, "elastically_stable": null, "elastic_constants_GPa": null, "density_g_per_cm3": 3.39}, "ground_state": {"method": "r²SCAN", "program": "our DFT code", "energy_above_hull_meV_per_atom": 25, "magnetic_order_without_4f_moments": "none"}, "notes_on_the_results": {"notes": ["A strain of about 1% moves atoms by up to 0.44 Å, too far for the stresses to be taken as linear in it, so there are no reliable elastic constants. The crystal is very soft along that motion, or unstable. Atoms of the site O1, counting that element's sites in the structure's order, move furthest, one of them roughly along [102], under the strain ε₂ = −1%, ε₅ = +1.5%.", "A linear fit to the stresses all the same gives, in GPa, C₁₁ = 31.3, C₁₂ = 20.0, C₄₄ = 33.4 (atoms relaxed under strains of about 1%). Hill's mean of those gives a bulk modulus of 23.8 GPa and a shear modulus of 16.8 GPa. These numbers may be far off, and don't count as results."]}, "run_times": {"this_property": ["Our DFT code, r²SCAN relaxation in a fixed cell for the elastic constants, 2 runs (76 atoms, 3×3×3 k-mesh, 9 steps): 4.7 to 5.4 min each on 16 vCPUs (Intel Xeon)."]}}